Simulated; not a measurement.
{"formula": "CsHgIBr2", "space_group": "P2_1/m", "property": "effective masses", "method": {"name": "r²SCAN+rVV10 without spin–orbit coupling or phonons, as the bare bands' conductivity masses, averaged over each edge's carriers at 300 K", "program": "The DFT code and BoltzTraP2 26.3.1", "known_error": "In our tests against HSE06 with spin–orbit coupling, r²SCAN's mean masses were 8% off for the electrons of 12 semiconductors and 13% off for the holes of nine, which were mostly too light."}, "notes": ["A carrier's mass is the harmonic mean over directions.", "The distance to the next band is the least at one k-point, among the states within 0.1 eV of the edge.", "Spin–orbit coupling on its heavy atoms can change the masses markedly.", "The remaining notes are on the crystal's structure and ground state.", "The gap of a halide in r²SCAN+rVV10 is typically 25 to 35% too narrow, by our tests.", "With spin–orbit coupling a gap in r²SCAN+rVV10 is usually too narrow, so it needn't be nearer the real one than the gap without."], "caution": "The crystal's structure or ground state is in some doubt; see the notes after the results.", "values": {"electron_mass_mₑ": 0.5, "electron_masses_by_direction_mₑ": {"at 4° from the normal to the ab plane": 0.37, "at 4° from a": 0.49, "along b": 0.86}, "electron_density_of_states_mass_mₑ": 0.5, "effective_density_of_conduction_states_at_300_K_per_cm3": 9e+18, "conduction_bottom_at": "Γ", "distance_to_the_next_conduction_band_eV": 0.41, "hole_mass_mₑ": 1.5, "hole_masses_by_direction_mₑ": {"along c": 0.61, "normal to the bc plane": 3.7, "along b": 20}, "hole_density_of_states_mass_mₑ": 3.0, "effective_density_of_valence_states_at_300_K_per_cm3": 1.3e+20, "valence_top_at": "Γ", "distance_to_the_next_valence_band_eV": 0.0}, "structure": {"cell": {"a": 7.879, "b": 6.153, "c": 7.676, "beta": 92.01}, "sites": [["Cs", "2e", 0.2204, 0.25, 0.2405], ["Hg", "2e", 0.4248, 0.25, 0.7529], ["I", "2e", 0.0862, 0.25, 0.733], ["Br", "2e", 0.6462, 0.25, 0.0161], ["Br", "2e", 0.643, 0.25, 0.5032]], "relaxed_in": "r²SCAN+rVV10", "starting_structure": "a calculated one from the Alexandria database"}, "ground_state": {"method": "r²SCAN+rVV10", "program": "dft", "energy_above_hull_meV_per_atom": 13, "magnetic_order": "none"}, "notes_on_the_results": {"notes": ["The remaining notes are on the crystal's structure and ground state.", "The crystal's relaxation moved far from the starting structure."]}, "run_times": {"this_property": ["r²SCAN+rVV10 single point with band energies, 6 runs (10 atoms, 32 k-points): from 10 s (bands at 56 k-points) to 29 s (bands at 320 k-points) on 16 vCPUs (Intel Xeon), summing to 1.8 min.", "BoltzTraP2, band interpolation and Boltzmann transport (10 atoms, 8 bands, 577 irreducible k-points): 15 s on 4 vCPUs (Intel Xeon).", "Together these used 30 vCPU-minutes."]}}